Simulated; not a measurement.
{"formula": "NaCaMn2(HPO4)2(PO4)", "space_group": "C2/c", "property": "surface energy and band edges", "of": {"face": "(1 1 0)", "termination": "O, with NaMnO at 0.51 Å beneath it as cut"}, "method": {"name": "r²SCAN+U (U = 1.7 eV on Mn) on a slab, with HSE06 for the band edges that are marked so", "program": "dft", "known_error": "Magnets with a gap are untested, and on ten faces of other crystals ionisation energies were on average 0.8 eV too low in r²SCAN and 0.4 eV off in HSE06, and up to 1.7 and 1.1 too low. No slab in those tests had a U."}, "notes": ["The slab was started in the crystal's magnetic order, and no other was tried at the face.", "The band edges are the crystal's own, and leave out the face's states in the gap.", "The moments are sizes, for each element's outermost atoms, however deep those lie. Each is within a sphere whose radius is about 0.4 of its atom's shortest bond, so a change in that bond at the face changes the value by that alone.", "The cut isn't flat, but goes round some atoms.", "The cut breaks 10.6 Na–O (2.35 to 2.97 Å), 7.1 Mn–O (2.19 to 2.20 Å) and 3.5 Ca–O (2.34 Å) bonds per nm², for the two new faces together.", "With a U, the d or f electrons at a face may have several states, and no other was sought.", "The slab is bare and stoichiometric. A learned potential (PET-OMat) chose its cut and starting positions, from which r²SCAN+U relaxed it, with its middle held. A reconstruction may have been missed.", "The remaining notes are on the crystal's structure and ground state.", "In our tests on oxides of divalent Mn or Ni, the gap in r²SCAN with a U was mostly too narrow, by up to 1.8 eV.", "r²SCAN+U can choose the wrong magnetic order, or give one to a crystal that really has none."], "caution": "Some of these results are doubtful; see the notes after them.", "values": {"surface_energy_J_per_m2": 0.62, "ionisation_energy_eV": 5.16, "electron_affinity_eV": 0.9, "ionisation_energy_hse06_eV": 5.85, "electron_affinity_hse06_eV": 0.55, "gap_at_face_eV": 3.7, "empty_surface_states_below_conduction_bottom_eV": 0.56, "tensile_surface_stress_averaged_over_directions_N_per_m": 1.4, "outer_atoms_move_out_from_slab_middle_A": {"O": -0.23}, "moment_within_spheres_of_topmost_atoms_μB": {"Mn": 4.12}, "their_moment_within_spheres_in_the_crystal_μB": {"Mn": 4.27}}, "structure": {"cell": {"a": 12.523, "b": 12.452, "c": 6.719, "beta": 115.32}, "sites": [["Na", "4e", 0, 0.052, 0.25], ["Ca", "4e", 0, 0.7131, 0.25], ["Mn", "8f", 0.2184, 0.1631, 0.6408], ["H", "8f", 0.1265, 0.5006, 0.8008], ["P", "4e", 0, 0.3099, 0.25], ["P", "8f", 0.2133, 0.1038, 0.1149], ["O", "8f", 0.0451, 0.2373, 0.4565], ["O", "8f", 0.0984, 0.3821, 0.2411], ["O", "8f", 0.1487, 0.0021, 0.5939], ["O", "8f", 0.1527, 0.4223, 0.8402], ["O", "8f", 0.1601, 0.1691, 0.902], ["O", "8f", 0.2171, 0.1704, 0.3082]], "relaxed_in": "r²SCAN+U (U = 1.7 eV on Mn)", "starting_structure": "a measured one from the Crystallography Open Database", "slab": {"atoms": 252, "thickness_A": 25.1, "surface_cell": {"a": 6.72, "b": 16.88, "gamma": 85.4}}}, "ground_state": {"method": "r²SCAN+U", "program": "dft", "energy_above_hull_meV_per_atom": 0, "magnetic_order": "antiferromagnetic"}, "notes_on_the_results": {"notes": ["The lowest of the face's empty states lies only 1.46 eV under the vacuum level, and so may reach well outside the face.", "Another cut of this face gives 0.64 J/m²."]}, "run_times": {"this_property": ["The learned potential PET-OMat, first guess at the structure, which DFT may not use (84 atoms): 18 s on 4 vCPUs (AMD EPYC).", "The learned potential PET-OMat, screening and relaxations of candidate slabs, 5 runs: from 9 s (at most 96 atoms) to 28 min (at most 200 atoms, 6 faces) on 16 vCPUs (AMD EPYC), summing to 49 min.", "r²SCAN+U relaxation in a fixed cell, 10 runs (spin-polarised, cell with vacuum): from 1.7 min (84 atoms, 6 k-points, 7 steps) to 16 min (168 atoms, 4 k-points, 24 steps) on 16 vCPUs (Intel Xeon), summing to 66 min.", "r²SCAN+U single point, 18 runs (spin-polarised): from 23 s (84 atoms, 4 k-points, cell with vacuum) to 8.7 min (252 atoms, 6 k-points, cell with vacuum) on 16 vCPUs, summing to 45 min.", "r²SCAN+U single point with band energies, 7 runs (spin-polarised): from 11 s (84 atoms, 6 k-points, bands at 1 k-point) to 20 min (252 atoms, 4 k-points, bands at 12 k-points, cell with vacuum) on 16 vCPUs, summing to 62 min.", "HSE06 single point (84 atoms, 4 k-points, spin-polarised): 27 s on 32 vCPUs (AMD EPYC).", "HSE06 single point, 5 runs (spin-polarised, cell with vacuum): from 3.3 min (84 atoms, 4 k-points) to 16 min (168 atoms, 2 k-points) on 16 vCPUs (Intel Xeon), summing to 41 min.", "Together these used 70 vCPU-hours.", "These runs were for 5 cuts of its faces together."]}}